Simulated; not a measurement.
{"formula": "In2O3", "space_group": "R-3", "property": "electric field gradients and quadrupole couplings", "method": {"name": "r²SCAN", "program": "dft", "known_error": "In our tests on 74 crystals, 83 quadrupole couplings of various elements lay typically 10% from the measured ones, and within 25% four times in five, though small ones can be far off."}, "notes": ["The gradients are for atoms at rest. Vzz is the tensor's principal value of largest size. A coupling is the size of eQVzz/h, for the isotope's tabulated quadrupole moment Q (Stone, IAEA, INDC(NDS)-0833, 2021). A site's number counts its element's sites in the structure's order.", "Spin–orbit coupling is left out, which can move the gradients at and beside In. In our tests it moved some heavy elements' by next to nothing, and Bi's in Bi₂Se₃ by over half.", "The remaining notes are on the crystal's structure and ground state.", "The gap of an oxide of Zn, Cd, In or tetravalent Sn in r²SCAN is often half the real one."], "caution": "The crystal's structure or ground state is in some doubt; see the notes after the results.", "structure": {"cell": {"a": 5.551, "c": 15.132}, "sites": [["In", "3a", 0, 0, 0], ["In", "3b", 0, 0, 0.5], ["In", "6c", 0, 0, 0.202], ["O", "18f", 0.0182, 0.3077, 0.0935]], "relaxed_in": "r²SCAN", "starting_structure": "a calculated one from the Alexandria database"}, "values": {"sites": {"In1": {"Vzz_1e21_V_per_m2": -5.47, "asymmetry": 0.0, "Vzz_axis": "along c", "isotope": "115In", "quadrupole_coupling_size_MHz": 102, "highest_NQR_line_MHz": 17.0}, "In2": {"Vzz_1e21_V_per_m2": 4.86, "asymmetry": 0.0, "Vzz_axis": "along c", "isotope": "115In", "quadrupole_coupling_size_MHz": 90.8, "highest_NQR_line_MHz": 15.1}, "In3": {"Vzz_1e21_V_per_m2": 13.2, "asymmetry": 0.0, "Vzz_axis": "along c", "isotope": "115In", "quadrupole_coupling_size_MHz": 246, "highest_NQR_line_MHz": 41.0}, "O": {"Vzz_1e21_V_per_m2": -4.45, "asymmetry": 0.37, "isotope": "17O", "quadrupole_coupling_size_MHz": 2.76, "highest_NQR_line_MHz": 0.806}}}, "ground_state": {"method": "r²SCAN", "program": "dft", "energy_above_hull_meV_per_atom": 93, "magnetic_order": "none"}, "notes_on_the_results": {"notes": ["By Löwdin's projections, In1's p orbital along the axis of Vzz holds 0.40 electrons, and the two across it 0.37 each on average; In2's p orbital along the axis of Vzz holds 0.37 electrons, and the two across it 0.39 each on average; In3's p orbital along the axis of Vzz holds 0.35 electrons, and the two across it 0.39 each on average. These counts move charge from anions to cations, so they compare only between sites with like neighbours, and to about 0.03 electron. In our tests an imbalance of under 0.2 electron followed the gradient poorly.", "The remaining notes are on the crystal's structure and ground state.", "The crystal lies 93 meV per atom above another structure of this formula, a measured one (COD 2310009) in space group Ia-3."]}, "run_times": {"this_property": ["r²SCAN single point with electric field gradients (10 atoms, 7×7×7 k-mesh): 9 s on 4 vCPUs (AMD EPYC).", "r²SCAN single point (10 atoms, 7×7×7 k-mesh): 12 s on 4 vCPUs (AMD EPYC).", "Together these used 84 vCPU-seconds."]}}